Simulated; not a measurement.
{"formula": "LaCuAl", "space_group": "C2/m", "property": "relaxed structure and formation energy", "method": {"name": "r²SCAN", "program": "dft", "known_error": "On alloys and other crystals with few anions or none in our tests, it missed measured formation enthalpies by 0.05 eV per atom and volumes by 1.5% on average. Its competing phases and elements may have used any of our builds. Put on one zero, their energies agreed within 0.13 meV per atom in nine of ten, but about one magnetic run in fifty ended in another state."}, "notes": ["A learned potential took the relaxation's first steps, and DFT finished it. No distortion of lower symmetry was looked for, except any that an order of spins or orbitals brings, so the crystal may be unstable against one.", "The hull is built from a list of measured and predicted phases of these elements, in the same method. Most of those were relaxed by a learned potential and then loosely by DFT, which in a few left the potential's cell as it was.", "In our tests the cohesive energies of 22 transition metals missed by 0.4 eV per atom on average, and a compound carries its elements' errors in proportion.", "The states at the Fermi level are averaged over about 0.1 eV.", "The formation energy is relative to double hcp La, fcc Cu and fcc Al."], "values": {"formation_energy_eV_per_atom": -0.369, "energy_above_hull_meV_per_atom": 17, "cohesive_energy_eV_per_atom": 4.17, "band_gap_eV": 0.0, "states_at_fermi_level_per_eV_per_atom": 0.67, "unenhanced_sommerfeld_coefficient_mJ_per_K2_per_mol_of_atoms": 1.58, "density_g_per_cm3": 5.78, "volume_Å3_per_atom": 21.97, "magnetic_order": "none", "dimensions_of_bonding": 3, "is_polar": false, "nearest_neighbours_Å": {"Cu–Al": 2.5, "La–Cu": 2.86}, "neighbours": {"La": "4 Cu (1 at 2.86, 1 at 3.08 and 2 at 3.15 Å), 1 La at 3.26 Å and 7 Al at 3.29 to 3.54 Å", "Cu": "3 Al (2 at 2.50 and 1 at 2.54 Å), 2 Cu at 2.66 Å and 4 La (1 at 2.86, 1 at 3.08 and 2 at 3.15 Å)", "Al": "3 Cu (2 at 2.50 and 1 at 2.54 Å), 1 Al at 2.90 Å and 7 La at 3.29 to 3.54 Å"}, "lowest_mixture_of_other_formulas": [{"formula": "LaAl", "space_group": "Cmcm", "share_of_atoms": 0.364, "formation_energy_eV_per_atom": -0.466, "structure_is_from": "the Materials Project"}, {"formula": "La2Cu5Al5", "space_group": "Pmmm", "share_of_atoms": 0.364, "formation_energy_eV_per_atom": -0.451, "structure_is_from": "Alexandria"}, {"formula": "LaCu2", "space_group": "P6/mmm", "share_of_atoms": 0.273, "formation_energy_eV_per_atom": -0.195, "structure_is_from": "the Materials Project"}], "energy_above_that_mixture_meV_per_atom": 17}, "structure": {"cell": {"a": 11.327, "b": 4.258, "c": 5.481, "beta": 94.3}, "sites": [["La", "4i", 0.1127, 0, 0.3325], ["Cu", "4i", 0.2141, 0, 0.8693], ["Al", "4i", 0.4017, 0, 0.1552]], "relaxed_in": "r²SCAN", "before_relaxation": {"source": "a calculated one from the Alexandria database", "space_group": "C2/m", "cell": {"a": 11.354, "b": 4.297, "c": 5.454, "beta": 94.6}, "sites": [["La", "4i", 0.1142, 0, 0.3286], ["Cu", "4i", 0.2147, 0, 0.8634], ["Al", "4i", 0.4039, 0, 0.1608]]}}, "notes_on_the_results": {"notes": ["Another structure of this formula, one built by analogy with a form of PrCuAl, in space group P-62m, lies 17 meV per atom below the crystal. That structure has a formation energy of −0.386 eV per atom and 21.3 Å³ per atom, and is listed with 9 atoms in its primitive cell. On its own mesh of k-points, that structure's gap is zero in r²SCAN.", "No lower state came from starting with parallel or opposed spins."]}, "run_times": {"relaxation_and_ground_state": ["The learned potential PET-MAD, first guess at the structure, which DFT may not use (6 atoms): 12 s on 4 vCPUs (AMD EPYC).", "r²SCAN single point, 8 runs (6 atoms): from 11 s (240 k-points, light settings) to 43 s (240 k-points, spin-polarised, light settings) on 4 vCPUs (Intel Xeon), summing to 3.1 min.", "r²SCAN single point, 4 runs (12 atoms, spin-polarised, light settings): from 16 s to 21 s (both of those: 144 k-points) on 16 vCPUs, summing to 72 s.", "r²SCAN relaxation (6 atoms, 288 k-points, 6 steps): 13 s on 16 vCPUs (AMD EPYC).", "r²SCAN single point with band energies (6 atoms, 360 k-points, bands at 477 k-points): 18 s on 16 vCPUs (Intel Xeon).", "Together these used 41 vCPU-minutes."]}}